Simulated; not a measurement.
{"formula": "Ca4PtBiO", "space_group": "I4mm", "property": "Bader charges", "method": {"name": "r²SCAN+rVV10, with Bader's analysis of the density", "program": "our DFT code", "known_error": "In our tests on over 100 crystals, our DFT code's and VASP's mean charges of an element differed by 0.01 e in the median, and by about 0.3 e at most, in perchlorates, where our DFT code's match a calculation with all the electrons."}, "notes": ["A Bader charge is not an oxidation state: in a salt it's usually smaller, and in an alloy it also counts how the atoms share the space.", "Our own script averages the atoms' charges, and gives any maximum of the density on a bond between two like atoms of a non-metal or metalloid to those atoms.", "Electrons between the atoms, as in an electride, count as an atom's unless the density has a maximum there.", "The values leave out spin–orbit coupling."], "values": {"mean_charges_e": {"Ca": 1.4, "Pt": -2.05, "Bi": -2.0, "O": -1.53}, "mean_basin_volumes_Å3": {"Ca": 14.3, "Pt": 43.5, "Bi": 52.6, "O": 15.9}}, "structure": {"cell": {"a": 4.61, "c": 15.936}, "sites": [["Ca", "2a", 0, 0, 0], ["Ca", "2a", 0, 0, 0.3502], ["Ca", "4b", 0, 0.5, 0.1552], ["Pt", "2a", 0, 0, 0.5288], ["Bi", "2a", 0, 0, 0.8008], ["O", "2a", 0, 0, 0.1459]], "relaxed_in": "r²SCAN+rVV10", "starting_structure": "a calculated one from the Alexandria database"}, "ground_state": {"method": "r²SCAN+rVV10", "program": "our DFT code", "energy_above_hull_meV_per_atom": 106, "magnetic_order": "none"}, "run_times": {"this_property": ["Our DFT code, r²SCAN+rVV10 single point with Bader charges (7 atoms, 512 k-points): 40 s on 4 vCPUs (Intel Xeon)."]}}